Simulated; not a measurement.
{"formula": "LiCdSI", "space_group": "R3m", "property": "band gap", "method": {"name": "HSE06, without phonons or spin–orbit coupling, but for the values that name the coupling", "program": "dft", "known_error": "In our tests on 150 semiconductors to which it gave 1 to 4 eV, HSE06 missed the measured gap by 0.3 eV on average, and was up to about 1 eV too narrow in ionic ones."}, "notes": ["The change that spin–orbit coupling makes to the gap is from HSE06 made self-consistent with it.", "In our tests on 16 gaps under 4 eV, HSE06 with the coupling was 0.2 eV narrower than measured on average, and it can be 1 eV narrower in an ionic crystal."], "structure": {"cell": {"a": 4.232, "c": 21.307}, "sites": [["Li", "3a", 0, 0, 0], ["Cd", "3a", 0, 0, 0.4742], ["S", "3a", 0, 0, 0.1106], ["I", "3a", 0, 0, 0.612]], "relaxed_in": "r²SCAN+rVV10", "starting_structure": "a calculated one from the Alexandria database"}, "values": {"band_gap_eV": 2.77, "gap_type": "direct", "valence_top_at": "Γ", "conduction_bottom_at": "Γ", "least_direct_gap_eV": 2.77, "band_gap_with_spin_orbit_eV": 2.61, "least_direct_gap_with_spin_orbit_eV": 2.61}, "ground_state": {"method": "r²SCAN+rVV10", "program": "dft", "energy_above_hull_meV_per_atom": 45, "band_gap_eV": 2.17, "band_gap_with_spin_orbit_eV": 2.04, "magnetic_order": "none"}, "run_times": {"this_property": ["HSE06 single point with band energies (4 atoms, 108 k-points, bands at 1 k-point): 11 s on 16 vCPUs (Intel Xeon).", "HSE06 single point (4 atoms, 32 k-points): 6 s on 16 vCPUs (Intel Xeon).", "HSE06+SOC single point (4 atoms, 32 k-points): 30 s on 16 vCPUs (Intel Xeon).", "Together these used 13 vCPU-minutes."]}}